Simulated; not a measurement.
{"material": "amorphous SiO₂/largely crystalline HfO₂ with an oxide layer of 50% In and 50% Nb", "family": "dipole layers between amorphous silica and largely crystalline hafnia", "design": {"dopant": "Nb", "codopant": "In", "share": 50}, "added_cations_1e14_per_cm2": {"In": 3.63, "Nb": 3.63}, "method": "Learned potentials made this structure. NEP89 quenched the two films, and PET-MAD relaxed them, and then, with every mass set to 25 u, melted the middle of the stack at 5000 K, held it at 3200 K for 4.5 ps, cooled it to 1400 K in 9 ps and then to 100 K, and relaxed it. r²SCAN at 500 eV (PAW, Γ point, dipole correction) then relaxed it for up to 12 steps, towards 0.12 eV/Å. Atoms tagged 0 stayed where the potentials put them, and those tagged 2 moved as one body. The undoped stacks' and crystalline oxides' values were calculated beforehand in the DFT code, with the same PAW files. A threshold shift is the vacuum step of a blank, which is the same stack with a layer of HfO₂, less this stack's.", "check_against_measurements": "This method missed its check: for six elements, differences between mean shifts were 0.32 V off, where 0.25 was allowed and predicting no change gives 0.44. That supports a large change's direction, and not its size. The other quantities are unchecked. No measured shift was compared for In. No measured shift was compared for Nb.", "limits": "There is no silicon channel, gate metal or fixed charge, and the layer was put at the interface by hand. The potentials have no explicit long-range electrostatics. PET-MAD's energies favour large dipoles more than r²SCAN's do, so it probably exaggerates differences between layers. The slab's free faces can set its gap. The melt's height is fixed by an assumed volume for each oxide, which the added thickness mostly repeats.", "note": "This is one small glass. Its step scatters from glass to glass by 0.6 to 1.2 V, depending on the layer, so only the mean of many is a prediction. A state's shares are as the DFT code divides it among the atoms, and another division would give other shares.", "zero_of_the_shifts": "The blank only adds HfO₂ to HfO₂, which should shift nothing, yet its vacuum step lies 0.26 ± 0.05 V from that of the stack with no layer, for an unknown cause. So the zero of these shifts is unsure by about that much, and those from the blank were mostly more negative than the measured ones. This layer's mean shift is negative from the blank and positive from the stack with no layer, so the calculation doesn't show which way it moves a threshold.", "threshold_shift_of_all_cells_V": {"mean": -0.036, "standard_error": 0.068, "cells": 126, "mean_from_the_stack_with_no_layer": 0.229}, "r2SCAN": {"vacuum_step_hafnia_less_silica_eV": -1.89, "slab_gap_eV": 3.129, "highest_filled_state_shares": {"O": 0.95, "Si": 0.04, "Hf": 0.0, "Nb": 0.01, "In": 0.0}, "lowest_empty_state_shares": {"O": 0.35, "Si": 0.01, "Hf": 0.05, "Nb": 0.55, "In": 0.06}, "threshold_shift_V": 0.974, "largest_force_left_eV_per_angstrom": 0.093, "dopants": {"In": {"effective_coordination_number": 4.06, "oxygen_bond_angstrom": 2.07, "share_of_its_oxygens_on_Si": 0.58, "share_of_its_oxygens_on_Hf": 0.16}, "Nb": {"effective_coordination_number": 4.01, "oxygen_bond_angstrom": 1.882, "share_of_its_oxygens_on_Si": 0.24, "share_of_its_oxygens_on_Hf": 0.47}}, "Si_O_Si_bridges": 43, "oxygens_on_one_Si": 11, "O_O_bonds": 0}, "structure_from_the_learned_potentials": {"cell_angstrom": [10.5, 10.5, 30.0], "elements": "O O O O O O O O O O Si O O Si O Si O Si Si Si O O Si O Si Si O O O O O O O O O Si Si Si Si O O O O Si Si Si Si O O O O O O Si O Si Si Si O Si Si O O O Si O O O O O O O O O Hf O O Hf O O O O Hf Hf O Hf Hf O O O O O O O Hf Hf Hf O O O Hf O O O O Hf O O O O O Hf Hf O O O O Hf O O O Hf Hf O O Hf Hf O O O Hf O Hf O O Hf Hf O Hf O Hf O O O O O Nb O O In O O O O Nb Nb O In In O O O O O In Nb O O", "tags": "111111010110011001101100110001111110100000001100101011010100010101000000212212122222111121121111122112211112221212222211212122112222211111212211111111111111111111111111", "positions_angstrom": [[2.578, 5.005, 17.477], [7.377, 5.976, 12.741], [9.298, 9.893, 10.908], [1.208, 0.462, 10.293], [2.878, 1.549, 17.033], [8.364, 1.226, 12.522], [4.453, 9.65, 7.055], [9.571, 5.802, 14.178], [8.537, 1.467, 6.607], [8.363, 7.441, 10.549], [3.249, 5.6, 12.28], [7.376, 3.233, 5.294], [0.946, 4.693, 7.296], [2.04, 2.707, 13.283], [6.131, 0.25, 10.977], [6.876, 3.673, 9.217], [5.668, 2.308, 6.819], [7.048, 0.272, 12.344], [1.151, 2.087, 10.529], [7.638, 4.477, 6.335], [7.481, 4.815, 10.201], [6.987, 2.138, 9.666], [7.037, 1.801, 6.079], [3.736, 7.984, 9.114], [9.523, 2.374, 12.528], [10.355, 10.261, 9.785], [4.227, 7.091, 6.708], [0.634, 2.072, 6.887], [2.06, 8.692, 7.189], [9.973, 8.013, 12.648], [2.55, 4.307, 12.946], [3.663, 5.764, 10.65], [7.583, 9.187, 12.517], [10.13, 2.486, 11.022], [9.27, 6.793, 17.185], [10.15, 5.696, 7.319], [8.804, 5.227, 12.844], [1.544, 3.213, 7.625], [5.978, 0.838, 9.466], [6.539, 0.26, 5.702], [0.088, 8.867, 9.021], [5.784, 6.479, 8.684], [7.687, 3.846, 7.833], [4.573, 2.698, 7.945], [5.937, 6.731, 12.637], [4.663, 6.851, 9.89], [0.469, 8.68, 7.439], [9.09, 5.178, 6.194], [5.567, 7.352, 11.179], [5.279, 3.87, 8.859], [2.472, 6.922, 12.725], [10.352, 9.984, 6.663], [2.214, 2.353, 11.662], [8.864, 8.541, 11.674], [9.738, 0.863, 8.794], [2.68, 6.242, 16.397], [5.798, 6.813, 7.077], [8.736, 5.893, 10.201], [4.536, 1.378, 8.9], [9.944, 0.983, 7.193], [3.575, 8.362, 7.525], [4.863, 5.458, 12.897], [6.461, 5.6, 6.248], [3.107, 1.34, 13.652], [6.073, 9.755, 6.918], [6.12, 0.447, 13.656], [9.519, 5.755, 8.812], [6.605, 8.215, 6.766], [3.15, 3.108, 7.284], [6.627, 10.364, 8.334], [1.504, 2.949, 9.212], [10.481, 7.232, 6.922], [4.524, 1.377, 22.889], [3.028, 7.496, 17.463], [1.021, 8.098, 24.279], [1.019, 9.352, 22.695], [8.216, 10.462, 19.148], [6.27, 5.514, 23.178], [8.063, 5.171, 18.923], [1.024, 6.626, 22.891], [6.27, 4.139, 24.648], [8.017, 9.354, 22.696], [9.771, 5.515, 23.178], [4.523, 2.846, 24.28], [9.945, 0.518, 17.194], [0.998, 3.995, 20.534], [9.794, 1.306, 19.153], [9.855, 2.76, 20.663], [8.02, 6.629, 22.888], [9.667, 5.252, 21.028], [4.655, 4.993, 19.007], [1.024, 4.101, 22.699], [7.67, 7.618, 19.616], [6.18, 10.2, 20.873], [2.974, 6.282, 19.254], [0.908, 9.206, 20.518], [2.723, 1.337, 19.12], [2.773, 1.699, 24.706], [2.77, 4.14, 24.657], [3.921, 6.092, 15.426], [8.056, 3.859, 20.534], [9.766, 1.7, 24.706], [2.773, 6.95, 24.706], [6.32, 5.242, 20.964], [5.066, 2.79, 15.375], [6.3, 6.265, 18.998], [2.884, 5.218, 21.019], [6.27, 9.39, 24.654], [8.021, 1.382, 22.88], [4.521, 6.629, 22.887], [2.764, 0.036, 21.075], [9.768, 0.264, 23.179], [4.615, 3.69, 20.587], [6.27, 6.948, 24.705], [9.771, 6.95, 24.704], [4.527, 9.353, 22.694], [4.518, 4.102, 22.697], [2.77, 0.264, 23.178], [9.789, 0.06, 21.052], [8.002, 2.456, 18.919], [1.02, 1.377, 22.895], [4.204, 9.142, 20.65], [4.522, 8.098, 24.278], [1.048, 0.226, 19.224], [2.771, 9.391, 24.647], [8.021, 2.848, 24.275], [6.496, 1.18, 19.331], [1.018, 2.736, 18.722], [8.021, 4.106, 22.693], [6.276, 1.697, 24.703], [8.02, 8.099, 24.28], [9.769, 4.142, 24.65], [6.273, 0.262, 23.178], [2.719, 2.769, 20.612], [8.116, 9.12, 15.99], [9.606, 6.637, 19.349], [8.19, 9.202, 20.659], [9.834, 7.945, 20.96], [1.021, 2.85, 24.283], [2.478, 7.936, 20.47], [2.772, 5.512, 23.183], [9.766, 9.391, 24.651], [1.263, 6.242, 15.638], [4.812, 7.521, 19.679], [3.675, 9.894, 18.818], [4.511, 9.946, 15.765], [3.822, 1.456, 15.345], [9.648, 5.438, 11.48], [10.434, 8.472, 18.625], [5.333, 4.803, 14.966], [5.76, 7.598, 13.951], [6.384, 2.63, 20.895], [5.986, 10.223, 17.934], [0.376, 2.36, 13.466], [4.745, 8.982, 17.412], [9.787, 9.214, 16.809], [4.676, 2.069, 19.147], [1.404, 3.396, 16.767], [6.556, 9.266, 14.719], [5.852, 7.472, 17.316], [0.951, 5.688, 19.318], [9.906, 3.922, 16.565], [2.314, 2.97, 15.009], [0.433, 8.863, 15.455], [0.873, 7.363, 13.938], [9.023, 5.395, 16.006], [8.629, 3.645, 13.049], [7.224, 5.04, 15.76]]}, "structure_after_r2SCAN": {"cell_angstrom": [10.5, 10.5, 30.0], "elements": "O O O O O O O O O O Si O O Si O Si O Si Si Si O O Si O Si Si O O O O O O O O O Si Si Si Si O O O O Si Si Si Si O O O O O O Si O Si Si Si O Si Si O O O Si O O O O O O O O O Hf O O Hf O O O O Hf Hf O Hf Hf O O O O O O O Hf Hf Hf O O O Hf O O O O Hf O O O O O Hf Hf O O O O Hf O O O Hf Hf O O Hf Hf O O O Hf O Hf O O Hf Hf O Hf O Hf O O O O O Nb O O In O O O O Nb Nb O In In O O O O O In Nb O O", "tags": "111111010110011001101100110001111110100000001100101011010100010101000000212212122222111121121111122112211112221212222211212122112222211111212211111111111111111111111111", "positions_angstrom": [[2.38, 4.975, 17.426], [7.29, 5.942, 12.704], [9.226, 9.892, 10.871], [1.16, 0.458, 10.327], [2.668, 1.514, 16.97], [8.317, 1.205, 12.507], [4.453, 9.65, 7.055], [9.443, 5.804, 14.156], [8.537, 1.467, 6.607], [8.308, 7.436, 10.52], [3.177, 5.583, 12.221], [7.376, 3.233, 5.294], [0.946, 4.693, 7.296], [1.961, 2.706, 13.244], [6.097, 0.242, 10.97], [6.876, 3.673, 9.217], [5.668, 2.308, 6.819], [7.002, 0.254, 12.337], [1.096, 2.088, 10.511], [7.638, 4.477, 6.335], [7.471, 4.812, 10.198], [6.987, 2.137, 9.667], [7.037, 1.801, 6.079], [3.736, 7.984, 9.114], [9.458, 2.362, 12.493], [10.324, 10.249, 9.786], [4.227, 7.091, 6.708], [0.634, 2.072, 6.887], [2.06, 8.692, 7.189], [9.914, 8.019, 12.607], [2.473, 4.308, 12.913], [3.621, 5.744, 10.602], [7.527, 9.167, 12.501], [10.073, 2.497, 10.992], [9.151, 6.744, 17.127], [10.15, 5.696, 7.319], [8.721, 5.213, 12.81], [1.544, 3.213, 7.625], [5.978, 0.838, 9.466], [6.539, 0.26, 5.702], [0.088, 8.867, 9.021], [5.784, 6.479, 8.684], [7.687, 3.846, 7.833], [4.573, 2.698, 7.945], [5.855, 6.692, 12.613], [4.64, 6.833, 9.869], [0.469, 8.68, 7.439], [9.09, 5.178, 6.194], [5.513, 7.332, 11.168], [5.279, 3.87, 8.859], [2.409, 6.907, 12.67], [10.352, 9.984, 6.663], [2.159, 2.372, 11.632], [8.799, 8.541, 11.639], [9.738, 0.863, 8.794], [2.55, 6.182, 16.322], [5.798, 6.813, 7.077], [8.715, 5.897, 10.185], [4.536, 1.378, 8.9], [9.944, 0.983, 7.193], [3.575, 8.362, 7.525], [4.785, 5.414, 12.852], [6.461, 5.6, 6.248], [2.993, 1.32, 13.612], [6.073, 9.755, 6.918], [6.072, 0.426, 13.645], [9.519, 5.755, 8.812], [6.605, 8.215, 6.766], [3.15, 3.108, 7.284], [6.627, 10.364, 8.334], [1.504, 2.949, 9.212], [10.481, 7.232, 6.922], [4.294, 1.33, 22.79], [2.857, 7.458, 17.378], [0.792, 8.051, 24.18], [0.789, 9.305, 22.596], [7.999, 10.431, 19.041], [6.04, 5.467, 23.079], [7.849, 5.14, 18.817], [0.794, 6.58, 22.792], [6.04, 4.092, 24.549], [7.788, 9.307, 22.597], [9.541, 5.468, 23.079], [4.293, 2.8, 24.181], [9.792, 0.508, 17.101], [0.775, 3.957, 20.435], [9.572, 1.278, 19.046], [9.63, 2.734, 20.562], [7.791, 6.582, 22.789], [9.431, 5.218, 20.936], [4.457, 4.97, 18.917], [0.794, 4.054, 22.6], [7.452, 7.578, 19.531], [5.962, 10.17, 20.776], [2.768, 6.258, 19.178], [0.686, 9.179, 20.428], [2.51, 1.31, 19.045], [2.543, 1.652, 24.607], [2.541, 4.093, 24.558], [3.835, 6.015, 15.42], [7.831, 3.828, 20.433], [9.536, 1.653, 24.607], [2.543, 6.903, 24.607], [6.103, 5.206, 20.866], [4.949, 2.704, 15.378], [6.096, 6.238, 18.873], [2.676, 5.181, 20.921], [6.041, 9.343, 24.555], [7.792, 1.335, 22.781], [4.291, 6.582, 22.788], [2.548, -0.002, 20.985], [9.539, 0.217, 23.08], [4.401, 3.661, 20.492], [6.04, 6.901, 24.606], [9.541, 6.903, 24.605], [4.297, 9.306, 22.594], [4.288, 4.055, 22.598], [2.541, 0.217, 23.079], [9.559, 0.026, 20.953], [7.778, 2.43, 18.824], [0.79, 1.33, 22.796], [3.982, 9.104, 20.551], [4.293, 8.051, 24.179], [0.834, 0.213, 19.158], [2.542, 9.344, 24.548], [7.791, 2.801, 24.176], [6.275, 1.154, 19.236], [0.81, 2.714, 18.641], [7.791, 4.059, 22.594], [6.046, 1.65, 24.604], [7.79, 8.052, 24.18], [9.54, 4.095, 24.551], [6.044, 0.215, 23.079], [2.498, 2.742, 20.531], [8.012, 9.041, 15.935], [9.396, 6.608, 19.269], [7.964, 9.172, 20.555], [9.61, 7.92, 20.872], [0.791, 2.803, 24.184], [2.267, 7.912, 20.376], [2.542, 5.465, 23.084], [9.536, 9.344, 24.552], [1.16, 6.198, 15.532], [4.616, 7.495, 19.58], [3.464, 9.865, 18.732], [4.296, 9.887, 15.665], [3.669, 1.413, 15.31], [9.608, 5.45, 11.48], [10.239, 8.462, 18.562], [5.2, 4.702, 14.893], [5.659, 7.55, 13.927], [6.17, 2.592, 20.807], [5.755, 10.224, 17.817], [0.304, 2.341, 13.435], [4.525, 8.949, 17.317], [9.674, 9.195, 16.733], [4.455, 2.052, 19.072], [1.232, 3.357, 16.688], [6.433, 9.22, 14.69], [5.678, 7.475, 17.214], [0.739, 5.665, 19.253], [9.739, 3.868, 16.473], [2.231, 2.968, 14.964], [0.371, 8.846, 15.428], [0.81, 7.366, 13.878], [8.856, 5.354, 15.949], [8.559, 3.63, 13.004], [7.066, 5.001, 15.713]]}, "run_times": ["melt and quench of 2 cells with the learned potential PET-MAD, 64 runs (168 atoms): 4,223 to 6,777 s each on 4 vCPUs (AMD EPYC).", "r²SCAN relaxation, 127 runs (168 atoms): 143 to 1,041 s each on 16 vCPUs (AMD EPYC, Intel Xeon).", "HSE06 single point, 4 runs (168 atoms): 606 to 761 s each on 16 vCPUs (AMD EPYC, Intel Xeon)."]}